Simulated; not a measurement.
{"formula": "MgZn7Se8", "space_group": "F-43m", "property": "vacancy", "of": {"defect": "Se vacancy", "site": ["Se", "16e", 0.128, 0.128, 0.128], "charge": 0}, "method": {"name": "r²SCAN supercell, relaxed in a fixed cell", "program": "dft", "known_error": "In 25 pure metals the vacancy's energy was 0.3 eV from the measured one on average and up to 1.1 eV off, and five vacancies other than O's in compounds with a gap were 0.2 to 1.1 eV too low; no alloy or metallic compound was checked, and of magnetic compounds only two oxides, whose O vacancies were 0.3 and 0.9 eV too high."}, "notes": ["It is in a supercell of 64 atoms that repeats every 11.4 Å.", "In the compound the chemical potential of Se is at most its element's, and wherever it is lower, the vacancy costs less by as much.", "Only the neutral defect was calculated, though in a crystal with a gap a charged one may cost less.", "An element's sites are numbered in the order in which the structure lists them.", "The remaining notes are on the crystal's structure and ground state.", "The gap in r²SCAN is typically 20 to 30% too narrow, by our tests."], "values": {"formation_energy_with_its_atom_put_in_its_element_eV": 3.81, "the_same_with_no_atom_moved_eV": 4.55, "element_as": "trigonal Se (space group P3_121)", "change_of_net_moment_muB": 0.0}, "structure": {"cell": {"a": 11.402}, "sites": [["Mg", "4a", 0, 0, 0], ["Zn", "4b", 0.5, 0.5, 0.5], ["Zn", "24g", 0, 0.25, 0.25], ["Se", "16e", 0.128, 0.128, 0.128], ["Se", "16e", 0.6251, 0.6251, 0.6251]], "relaxed_in": "r²SCAN", "starting_structure": "an ordered model of a disordered alloy, made by putting other elements into a structure from the Materials Project or the Crystallography Open Database and relaxing it with the learned potential PET-OMat"}, "ground_state": {"method": "r²SCAN", "program": "dft", "energy_above_hull_meV_per_atom": 9, "magnetic_order": "none"}, "notes_on_the_results": {"notes": ["Of the sites that DFT relaxed, the cheapest is Se1.", "Relaxing moves the nearest atoms: 3 Zn by between 0.62 Å inwards and 0.51 Å outwards; 1 Mg by 0.43 Å inwards. The distances that shorten by 0.4 Å or more, to under 3.6 Å, are 1 Zn–Zn from 4.03 to 2.77 Å and 2 Mg–Zn from 4.03 to 3.16 Å.", "The crystal's gap in r²SCAN is 1.95 eV, and the vacancy leaves no level deep in it, and no free electrons or holes. Its filled levels lie in the valence band or near it, so any electrons that it frees lie that low, which doesn't rule out a deep donor.", "A learned potential (PET-OMat) gave DFT its first guesses. It also pushed the atoms around this vacancy to look for other minima, and the lowest that it reached in that way led DFT to the form that counts. Such a search can miss a still lower one. Also relaxed: Se1 from its first guess, 0.17 eV higher (its largest move is Mg's 0.43 Å and its shortest new contact is Mg–Zn at 3.40 Å); Se2 from a pushed guess, 0.20 eV higher (its largest move is Zn's 0.75 Å and its shortest new contact is Zn–Zn at 2.54 Å); Se2 from its first guess, 0.30 eV higher (its largest move is Zn's 0.60 Å and its shortest new contact is Zn–Zn at 3.00 Å); Se2 from the undistorted crystal, 0.50 eV higher."]}, "run_times": {"this_property": ["The learned potential PET-OMat, relaxations of a supercell with a vacancy (63 atoms, 2 defect positions): 56 s on 16 vCPUs (AMD EPYC).", "r²SCAN relaxation in a fixed cell, 8 runs (4 k-points): from 17 s (63 atoms, 4 steps) to 33 s (63 atoms, 6 steps) on 16 vCPUs (AMD EPYC), summing to 3.2 min.", "r²SCAN single point, 15 runs (63 atoms): from 15 s (4 k-points, spin-polarised) to 67 s (3×3×3 k-mesh) on 16 vCPUs (AMD EPYC), summing to 7.1 min.", "r²SCAN single point, 4 runs: from 7 s (16 atoms, 16 k-points) to 37 s (63 atoms, 4 k-points) on 4 vCPUs (AMD EPYC), summing to 1.7 min.", "Together these used 3.1 vCPU-hours.", "Its runs, timed or not, include those on the perfect crystal, but not any shared ones behind its element's energy."]}}